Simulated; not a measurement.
{"formula": "MnHf(SO4)3", "space_group": "R3c", "property": "relaxed structure and formation energy", "method": {"name": "r²SCAN+U (U = 1.7 eV on Mn)", "program": "dft", "known_error": "On oxides and halides with a U in our tests, it missed measured formation enthalpies by 0.03 eV per atom and volumes by 1% on average. Its competing phases and elements may have used one too. Put on one zero, their energies agreed within 0.13 meV per atom in nine of ten, but about one magnetic run in fifty ended in another state."}, "notes": ["The values with spin–orbit coupling rest on a further run, with no atom moved and the spins started along c. All the others leave it out.", "The hull is built from a list of measured and predicted phases of these elements, in the same method. Most of those were relaxed by a learned potential and then loosely by DFT, which in a few left the potential's cell as it was.", "The energies of the metals with a U, and of O₂, F₂ and Cl₂, each have a shift that is fitted to measured formation enthalpies.", "A label such as O1 counts that element's sites, in the structure's order.", "Our list of phases has no other structure of this formula, so none was compared.", "In our tests on oxides of divalent Mn or Ni, the gap in r²SCAN with a U was mostly too narrow, by up to 1.8 eV.", "r²SCAN+U can choose the wrong magnetic order, or give one to a crystal that really has none."], "structure": {"cell": {"a": 8.633, "c": 23.951}, "sites": [["Mn", "6a", 0, 0, 0.0066], ["Hf", "6a", 0, 0, 0.2068], ["S", "18b", 0.0474, 0.3787, 0.273], ["O", "18b", 0.0636, 0.2228, 0.5611], ["O", "18b", 0.0566, 0.2162, 0.2558], ["O", "18b", 0.1251, 0.4669, 0.6227], ["O", "18b", 0.171, 0.4521, 0.3223]], "relaxed_in": "r²SCAN+U (U = 1.7 eV on Mn)", "before_relaxation": {"source": "a guess, made by putting other elements into another crystal's structure, and relaxing or resizing it with learned potentials", "space_group": "R3c", "cell": {"a": 8.842, "c": 22.734}, "sites": [["Mn", "6a", 0, 0, 0], ["Hf", "6a", 0, 0, 0.2116], ["S", "18b", 0.0526, 0.3782, 0.273], ["O", "18b", 0.0293, 0.2081, 0.5554], ["O", "18b", 0.048, 0.2084, 0.2632], ["O", "18b", 0.1314, 0.4538, 0.6197], ["O", "18b", 0.1712, 0.4582, 0.325]]}}, "values": {"formation_energy_eV_per_atom": -2.067, "energy_above_hull_meV_per_atom": 0, "band_gap_eV": 4.42, "gap_is_direct": true, "least_direct_gap_eV": 4.42, "density_g_per_cm3": 3.36, "volume_Å3_per_atom": 15.16, "magnetic_order": "antiferromagnetic", "kind_of_order_is_decided_in_this_method": true, "net_moment_μB_per_formula_unit": 0.0, "formation_energy_with_spin_orbit_eV_per_atom": -2.066, "band_gap_with_spin_orbit_eV": 4.35, "dimensions_of_bonding": 3, "is_polar": true, "nearest_neighbours_Å": {"S–O": 1.44, "Hf–O": 2.05, "Mn–O": 2.14}, "neighbours": {"Mn": "6 O (3 at 2.14 and 3 at 2.16 Å) [MnO₆ octahedron, angles 82 to 102°]", "Hf": "6 O (3 at 2.05 and 3 at 2.07 Å) [HfO₆ octahedron]", "S": "4 O (1 at 1.44, 1 at 1.45 and 2 at 1.50 Å)", "O1 and O3": "1 S at 1.44 to 1.45 Å and 1 Mn at 2.14 to 2.16 Å (S–O–Mn 145 to 155°)", "O2 and O4": "1 S at 1.50 Å and 1 Hf at 2.05 to 2.07 Å (S–O–Hf 149 to 155°)"}, "lowest_mixture_of_other_formulas": [{"formula": "Hf(SO4)2", "space_group": "Pnma", "share_of_atoms": 0.647, "formation_energy_eV_per_atom": -2.163, "structure_is_by_analogy": true}, {"formula": "MnSO4", "space_group": "Cmcm", "share_of_atoms": 0.353, "formation_energy_eV_per_atom": -1.848, "structure_is_from": "the Materials Project"}], "energy_above_that_mixture_meV_per_atom": -15}, "notes_on_the_results": {"notes": ["DFT reaches this structure both by itself and after a learned potential has taken the relaxation's first steps. No distortion of lower symmetry was looked for, except any that an order of spins or orbitals brings, so the crystal may be unstable against one.", "Through its 6 O, Mn shares corners with 6 S. Through its 6 O, Hf shares corners with 6 S. Through its 4 O, S shares corners with 2 Mn and 2 Hf.", "The formation energy is relative to Mn's fitted energy, hcp Hf, orthorhombic S₈ and O₂'s fitted energy.", "The relaxed crystal is itself among the listed phases, one built by analogy with a form of MgHfS₃O₁₂.", "Occupations of the d shells' natural orbitals, out of 1 for each spin, with U = 1.7 eV on Mn: Mn, majority 1.00 × 3, 0.99 × 2 and minority 0.07 × 2, 0.02 × 3.", "The band gap is direct, at the zone-boundary point k = (0, 0.5, 1). The valence bands are as high at a point near k = (0.33, 0.27, 0.67), to within 0.01 eV. Here k is in the reciprocal axes of the conventional cell."]}, "run_times": {"relaxation_and_ground_state": ["The learned potential PET-OMat, first guess at the structure, which DFT may not use (34 atoms): 9 s on 4 vCPUs (Intel Xeon).", "r²SCAN+U single point, 3 runs (34 atoms, 25 k-points, spin-polarised): from 32 s (light settings) to 50 s on 4 vCPUs (AMD EPYC), summing to 2.2 min.", "r²SCAN+U single point, 8 runs (spin-polarised): from 14 s (34 atoms, 25 k-points, light settings) to 51 s (68 atoms, 18 k-points, light settings) on 16 vCPUs (AMD EPYC), summing to 4.5 min.", "r²SCAN+U relaxation, 2 runs (34 atoms, spin-polarised): 30 s (16 k-points, 8 steps) and 49 s (25 k-points, 9 steps) on 16 vCPUs (AMD EPYC).", "r²SCAN+U single point with band energies, 4 runs (34 atoms, spin-polarised): from 18 s (16 k-points, bands at 12 k-points) to 80 s (108 k-points, bands at 35 k-points) on 16 vCPUs (AMD EPYC), summing to 3.8 min.", "r²SCAN+U+SOC single point with band energies (34 atoms, 16 k-points, bands at 12 k-points): 3.1 min on 16 vCPUs (AMD EPYC).", "Together these used 3.5 vCPU-hours."]}}